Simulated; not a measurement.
{"formula": "Rb3BP2", "space_group": "C2/c", "property": "effective masses", "method": {"name": "r²SCAN+rVV10 without spin–orbit coupling or phonons, as the bare bands' conductivity masses, averaged over each edge's carriers at 300 K", "program": "The DFT code and BoltzTraP2 26.3.1", "known_error": "In our tests against HSE06 with spin–orbit coupling, r²SCAN's mean masses were 8% off for the electrons of 12 semiconductors and 13% off for the holes of nine, which were mostly too light."}, "notes": ["A carrier's mass is the harmonic mean over directions.", "The distance to the next band is the least at one k-point, among the states within 0.1 eV of the edge.", "Coordinates of k are in the reciprocal axes of the conventional cell.", "The remaining notes are on the crystal's structure and ground state.", "The gap in r²SCAN+rVV10 is typically 20 to 30% too narrow, by our tests."], "values": {"electron_mass_mₑ": 0.63, "electron_masses_by_direction_mₑ": {"along [10−1]": 0.44, "along [101]": 0.69, "along b": 1.0}, "electron_density_of_states_mass_mₑ": 1.2, "effective_density_of_conduction_states_at_300_K_per_cm3": 3.5e+19, "conduction_bottom_at": "Γ", "distance_to_the_next_conduction_band_eV": 0.32, "hole_mass_mₑ": 2.6, "hole_masses_by_direction_mₑ": {"at 10° from a": 2.1, "at 10° from the normal to the ab plane": 2.5, "along b": 4.0}, "hole_density_of_states_mass_mₑ": 3.8, "effective_density_of_valence_states_at_300_K_per_cm3": 1.8e+20, "valence_top_at": "zone-boundary point k = (0, 1, 0)", "distance_to_the_next_valence_band_eV": 0.01}, "structure": {"cell": {"a": 9.472, "b": 9.154, "c": 9.412, "beta": 110.79}, "sites": [["Rb", "4e", 0, 0.1545, 0.25], ["Rb", "8f", 0.2069, 0.4493, 0.9836], ["B", "4e", 0, 0.7829, 0.25], ["P", "8f", 0.1221, 0.22, 0.6447]], "relaxed_in": "r²SCAN+rVV10", "starting_structure": "a measured one from the Crystallography Open Database"}, "ground_state": {"method": "r²SCAN+rVV10", "program": "dft", "energy_above_hull_meV_per_atom": 0, "magnetic_order": "none"}, "run_times": {"this_property": ["r²SCAN+rVV10 single point with band energies, 6 runs (12 atoms, 30 k-points): from 7 s (bands at 44 k-points) to 27 s (bands at 320 k-points) on 16 vCPUs, summing to 1.7 min.", "r²SCAN+rVV10 single point with band energies (12 atoms, 30 k-points, bands at 1 k-point): 9 s on 4 vCPUs (AMD EPYC).", "BoltzTraP2, band interpolation and Boltzmann transport (12 atoms, 6 bands, 824 irreducible k-points): 27 s on 4 vCPUs (AMD EPYC).", "Together these used 30 vCPU-minutes."]}}